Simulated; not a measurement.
{"material": "Co(0001) on NaF(001) (rock salt structure)", "family": "metal films on oxides and halides", "design": {"metal": "Co(0001)", "substrate": "NaF(001)"}, "interface": "Co(0001) on NaF(001) (rock salt structure)", "metal_structure": "hcp", "model": "A clean film on a clean face, at 0 K. It is strained to a common cell with at least six of its atoms to a layer, and never to a smaller one or a multiple of that, even where the two lattices match, so it usually meets the face at many different sites. The work of adhesion is the work to part them, or twice the metal's surface energy if that is less. The contact angle follows from it by the Young–Dupré equation.", "method": "r²SCAN+rVV10 with PAW at 450 eV, in the DFT code. The learned potential PET-MAD searched for the face's reconstruction and the film's placing, and DFT relaxed the lowest that it found, with the ceramic's lower half held and the film's outer layers rigid. There is no dipole correction. Each material's crystal and surface energy, and an insulator's band edges, were calculated once beforehand, and aren't among this design's timed runs.", "check_against_measurements": {"summary": "The work of adhesion was compared with published wetting, mostly read at second hand (Harding 1970, Ogino 1973, Li 1992, Gladkikh 2015, and others). Nearly all is of liquid drops, whose works were divided by 0.78, the median ratio of the liquids' measured tensions to the calculated surface energies. On 46 pairs, changes were 0.73 J/m² off, against 0.84 for predicting none, but changes of substrate alone were no better than predicting none, and Fe, Co and Ni on silica came out about 1 J/m² too low. So the least change is supported only for a change of metal. A single contact angle, fitted to all pairs, does better, at 0.60. Pairs that reacted in the laboratory were left out, though some are allowed here, such as Ti on MgO. The angle was not scored, and the height and the barrier are unchecked. Three pairs that were found later, on Y₂O₃ and BaTiO₃, were missed by 0.4 to 0.6 J/m², and leave those figures nearly as they are. Only 16 of the listed crystals were compared, so the rest are unchecked, as are films of Sb, Bi and compounds.", "properties": {"work of adhesion": {"bar": "missed, with an error in a change of 0.73 J/m² where at most 0.45 was allowed, and 73% of signs right where 80% were needed", "least_change_taken_as_resolved": "0.8 J/m²"}}, "failed": {"a work of adhesion's change between two substrates": "an error in a change of 0.68 J/m², against a bar of 0.45 and 0.60 for predicting no change"}}, "warnings": ["The pair was screened for reactions by a potential with no spin, which can miss this metal's."], "work_of_adhesion_J_per_m2": 0.4, "work_to_part_J_per_m2": 0.4, "work_to_part_before_sides_relax_J_per_m2": 0.55, "work_to_part_by_PET_MAD_J_per_m2": 0.33, "given_back_as_sides_relax_J_per_m2": {"film": 0.09, "ceramic": 0.06}, "contact_angle_degrees": 147, "metal_surface_energy_J_per_m2": 2.55, "ceramic_surface_energy_mean_of_both_faces_J_per_m2": 0.44, "first_layer_above_highest_ceramic_atom_angstrom": 2.49, "first_layer_to_nearest_ceramic_atom": {"Co–F": {"least_angstrom": 2.11, "mean_angstrom": 3.22, "film_atoms": 12, "film_atoms_near_the_least": 1, "near_means_within_angstrom": 0.35}, "Co–Na": {"least_angstrom": 3.06, "mean_angstrom": 3.26, "film_atoms": 12, "film_atoms_near_the_least": 9, "near_means_within_angstrom": 0.35}}, "in_the_top_angstrom_of_a_cell_of_the_bare_face": "1 F and 1 Na", "area_angstrom2": 62.7, "film_principal_strains": [0.0311, -0.0371], "angle_as_laid_between_film_shortest_in_plane_bond_and_face_shortest_repeat_degrees": 0.0, "k_mesh": [4, 3, 1], "electron_barrier_with_HSE06_edges_eV": 4.05, "ceramic_HSE06_gap_on_its_mesh_eV": 8.73, "barrier_range_over_the_middle_atoms_eV": 0.4, "barrier_definition": "The bulk's HSE06 conduction edge, lined up on the electrostatic potential at the slab's middle atoms, less the slab's r²SCAN+rVV10 Fermi level. The range is the span of those atoms' line-ups. That span is between single sites of a thin, relaxed slab, and isn't the mean's error. In 173 test designs the innermost atoms alone moved the mean by at most about 0.25 eV.", "bulk_HSE06_and_r2SCAN_edges_seconds_on_16_CPUs": 4, "structure_relaxed_by_PET_MAD": {"cell_angstrom": [[3.232, 6.464, 0.0], [-6.464, 6.464, 0.0], [0.0, 0.0, 26.728]], "elements": ["F", "F", "F", "F", "F", "F", "Na", "Na", "Na", "Na", "Na", "Na", "F", "F", "F", "F", "F", "F", "Na", "Na", "Na", "Na", "Na", "Na", "F", "F", "F", "F", "F", "F", "Na", "Na", "Na", "Na", "Na", "Na", "F", "F", "F", "F", "F", "F", "Na", "Na", "Na", "Na", "Na", "Na", "Co", "Co", "Co", "Co", "Co", "Co", "Co", "Co", "Co", "Co", "Co", "Co", "Co", "Co", "Co", "Co", "Co", "Co", "Co", "Co", "Co", "Co", "Co", "Co", "Co", "Co", "Co", "Co", "Co", "Co", "Co", "Co", "Co", "Co", "Co", "Co", "Co", "Co", "Co", "Co", "Co", "Co", "Co", "Co", "Co", "Co", "Co", "Co"], "positions_angstrom": [[-1.614, 4.845, 5.5], [-1.614, 8.077, 5.5], [-1.614, 11.308, 5.5], [-4.846, 8.077, 5.5], [1.618, 4.845, 5.5], [1.618, 8.077, 5.5], [0.001, 9.692, 5.533], [-3.231, 6.46, 5.533], [-3.231, 9.692, 5.533], [-3.231, 12.924, 5.533], [0.001, 3.228, 5.533], [0.001, 6.46, 5.533], [-3.232, 3.232, 7.819], [-3.232, 6.464, 7.819], [-3.232, 9.696, 7.819], [0.0, 0.0, 7.819], [-0.0, 3.232, 7.819], [-0.0, 6.464, 7.819], [-1.616, 4.848, 7.819], [-1.616, 8.08, 7.819], [-4.848, 4.848, 7.819], [-4.848, 8.08, 7.819], [1.616, 4.848, 7.819], [-1.616, 1.616, 7.819], [-1.617, 4.852, 10.127], [-1.644, 8.115, 10.163], [-4.875, 4.828, 10.166], [-4.817, 8.108, 10.16], [1.646, 4.823, 10.16], [-1.617, 1.622, 10.124], [-3.229, 3.235, 10.129], [-3.233, 6.458, 10.123], [-3.232, 9.7, 10.034], [-0.0, 0.015, 10.12], [-0.005, 3.237, 10.118], [-0.001, 6.468, 10.126], [-3.273, 3.246, 12.423], [-3.222, 6.507, 12.384], [-3.214, 9.705, 13.159], [-0.006, -0.026, 12.374], [0.044, 3.236, 12.388], [0.003, 6.48, 12.395], [-1.614, 4.85, 12.453], [-1.578, 8.05, 12.496], [-4.806, 4.899, 12.496], [-4.891, 8.045, 12.49], [1.581, 4.893, 12.491], [-1.608, 1.629, 12.449], [-5.065, 20.466, 15.438], [-3.731, 18.336, 15.414], [-2.4, 16.186, 15.378], [-7.503, 20.463, 15.429], [-6.159, 18.336, 15.411], [-4.794, 16.182, 15.412], [-3.46, 14.014, 15.404], [-8.592, 18.377, 15.432], [-7.175, 16.144, 15.356], [-5.879, 14.014, 15.41], [-1.321, 18.365, 15.438], [-6.398, 22.643, 15.157], [-6.291, 21.27, 17.256], [-4.933, 19.071, 17.304], [-3.567, 16.922, 17.283], [-2.246, 14.773, 17.28], [-7.354, 19.074, 17.304], [-6.016, 16.928, 17.276], [-4.667, 14.765, 17.286], [-3.319, 12.616, 17.311], [-8.435, 16.89, 17.223], [-3.862, 21.246, 17.287], [-2.512, 19.079, 17.306], [-1.13, 16.887, 17.232], [-5.053, 20.497, 19.224], [-3.706, 18.342, 19.224], [-2.36, 16.187, 19.224], [-7.477, 20.497, 19.224], [-6.13, 18.342, 19.224], [-4.784, 16.187, 19.224], [-3.437, 14.033, 19.224], [-8.554, 18.342, 19.224], [-7.208, 16.187, 19.224], [-5.861, 14.033, 19.224], [-1.282, 18.342, 19.224], [-6.4, 22.651, 19.224], [-6.31, 21.215, 21.228], [-4.963, 19.06, 21.228], [-3.617, 16.906, 21.228], [-2.27, 14.751, 21.228], [-7.387, 19.06, 21.228], [-6.041, 16.906, 21.228], [-4.694, 14.751, 21.228], [-3.347, 12.596, 21.228], [-8.465, 16.906, 21.228], [-3.886, 21.215, 21.228], [-2.539, 19.06, 21.228], [-1.193, 16.906, 21.228]]}, "structure_relaxed_by_DFT": {"cell_angstrom": [[3.232, 6.464, 0.0], [-6.464, 6.464, 0.0], [0.0, 0.0, 26.728]], "elements": ["F", "F", "F", "F", "F", "F", "Na", "Na", "Na", "Na", "Na", "Na", "F", "F", "F", "F", "F", "F", "Na", "Na", "Na", "Na", "Na", "Na", "F", "F", "F", "F", "F", "F", "Na", "Na", "Na", "Na", "Na", "Na", "F", "F", "F", "F", "F", "F", "Na", "Na", "Na", "Na", "Na", "Na", "Co", "Co", "Co", "Co", "Co", "Co", "Co", "Co", "Co", "Co", "Co", "Co", "Co", "Co", "Co", "Co", "Co", "Co", "Co", "Co", "Co", "Co", "Co", "Co", "Co", "Co", "Co", "Co", "Co", "Co", "Co", "Co", "Co", "Co", "Co", "Co", "Co", "Co", "Co", "Co", "Co", "Co", "Co", "Co", "Co", "Co", "Co", "Co"], "positions_angstrom": [[-1.614, 4.845, 5.5], [-1.614, 8.077, 5.5], [-1.614, 11.308, 5.5], [-4.846, 8.077, 5.5], [1.618, 4.845, 5.5], [1.618, 8.077, 5.5], [0.001, 9.692, 5.533], [-3.231, 6.46, 5.533], [-3.231, 9.692, 5.533], [-3.231, 12.924, 5.533], [0.001, 3.228, 5.533], [0.001, 6.46, 5.533], [-3.232, 3.232, 7.819], [-3.232, 6.464, 7.819], [-3.232, 9.696, 7.819], [0.0, 0.0, 7.819], [0.0, 3.232, 7.819], [0.0, 6.464, 7.819], [-1.616, 4.848, 7.819], [-1.616, 8.08, 7.819], [-4.848, 4.848, 7.819], [-4.848, 8.08, 7.819], [1.616, 4.848, 7.819], [-1.616, 1.616, 7.819], [-1.612, 4.847, 10.092], [-1.632, 8.102, 10.122], [-4.864, 4.829, 10.127], [-4.822, 8.098, 10.128], [1.643, 4.824, 10.122], [-1.612, 1.615, 10.093], [-3.223, 3.23, 10.095], [-3.227, 6.456, 10.095], [-3.227, 9.695, 10.074], [0.005, 0.007, 10.096], [0.0, 3.232, 10.096], [0.005, 6.462, 10.09], [-3.246, 3.233, 12.355], [-3.214, 6.484, 12.34], [-3.22, 9.695, 12.86], [-0.0, -0.023, 12.34], [0.032, 3.225, 12.354], [0.01, 6.454, 12.336], [-1.608, 4.841, 12.38], [-1.568, 8.045, 12.405], [-4.801, 4.882, 12.415], [-4.875, 8.045, 12.416], [1.592, 4.872, 12.409], [-1.607, 1.616, 12.379], [-5.049, 20.483, 15.412], [-3.703, 18.347, 15.383], [-2.368, 16.191, 15.343], [-7.468, 20.494, 15.412], [-6.149, 18.363, 15.377], [-4.782, 16.188, 15.38], [-3.43, 14.025, 15.375], [-8.576, 18.344, 15.418], [-7.197, 16.191, 15.342], [-5.865, 14.026, 15.384], [-1.3, 18.366, 15.411], [-6.396, 22.649, 14.966], [-6.247, 21.297, 17.263], [-4.895, 19.099, 17.319], [-3.528, 16.941, 17.305], [-2.208, 14.799, 17.309], [-7.313, 19.101, 17.339], [-5.97, 16.947, 17.302], [-4.625, 14.792, 17.304], [-3.285, 12.648, 17.333], [-8.398, 16.926, 17.26], [-3.814, 21.259, 17.315], [-2.473, 19.102, 17.325], [-1.084, 16.918, 17.24], [-5.079, 20.492, 19.358], [-3.732, 18.338, 19.358], [-2.385, 16.183, 19.358], [-7.502, 20.492, 19.358], [-6.156, 18.338, 19.358], [-4.809, 16.183, 19.358], [-3.463, 14.028, 19.358], [-8.58, 18.338, 19.358], [-7.233, 16.183, 19.358], [-5.886, 14.028, 19.358], [-1.308, 18.338, 19.358], [-6.425, 22.647, 19.358], [-6.335, 21.21, 21.361], [-4.989, 19.056, 21.361], [-3.642, 16.901, 21.361], [-2.296, 14.747, 21.361], [-7.413, 19.056, 21.361], [-6.066, 16.901, 21.361], [-4.72, 14.747, 21.361], [-3.373, 12.592, 21.361], [-8.49, 16.901, 21.361], [-3.912, 21.21, 21.361], [-2.565, 19.056, 21.361], [-1.218, 16.901, 21.361]]}, "notes_on_the_results": {"warnings": ["The ceramic's top, from which the height is taken, is at its highest F, and 0.45 Å above the bare face's. Of the atoms in its outer 1 Å, 1 of 6 F has risen by 0.45 Å. The rest have kept their heights within 0.1 Å."]}, "run_times": ["search of a film's placings with PET-MAD (96 atoms): 91 s on 16 vCPUs (AMD EPYC).", "r²SCAN+rVV10 relaxation of a slab, 5 runs (48 to 96 atoms): 20 to 784 s each on 16 vCPUs (AMD EPYC, Intel Xeon).", "r²SCAN+rVV10 levels of a slab (96 atoms): 182 s on 16 vCPUs (AMD EPYC)."]}